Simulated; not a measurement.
{"formula": "Y2MgAu4Zn3", "space_group": "P-4m2", "property": "Mössbauer parameters", "of": {"nucleus": "197Au"}, "method": {"name": "r²SCAN", "program": "dft", "known_error": "Those of linear gold(I) were 11 to 38% too small, and those of square-planar gold(III) up to 1.9 mm/s off, most of all where the measured one is near zero."}, "notes": ["Spin–orbit coupling is left out, which can move the gradients at and beside Au. In our tests it moved some heavy elements' by next to nothing, and Bi's in Bi₂Se₃ by over half.", "The line was fitted to shifts from −1.47 to +2.45 mm/s, so one outside that range may be further off."], "structure": {"cell": {"a": 4.127, "c": 11.576}, "sites": [["Y", "2g", 0, 0.5, 0.259], ["Mg", "1a", 0, 0, 0], ["Au", "1c", 0.5, 0.5, 0.5], ["Au", "1d", 0, 0, 0.5], ["Au", "2g", 0, 0.5, 0.8505], ["Zn", "1b", 0.5, 0.5, 0], ["Zn", "2g", 0, 0.5, 0.6344]], "relaxed_in": "r²SCAN", "starting_structure": "a calculated one from the Alexandria database"}, "values": {"sites": {"Au1": {"isomer_shift_mm_per_s": null, "quadrupole_splitting_mm_per_s": -0.56, "Vzz_1e21_V_per_m2": -5.25, "asymmetry": 0, "Vzz_axis": "along c"}, "Au2": {"isomer_shift_mm_per_s": null, "quadrupole_splitting_mm_per_s": -0.52, "Vzz_1e21_V_per_m2": -4.88, "asymmetry": 0, "Vzz_axis": "along c"}, "Au3": {"isomer_shift_mm_per_s": null, "quadrupole_splitting_mm_per_s": -1.51, "Vzz_1e21_V_per_m2": -13.8, "asymmetry": 0.46, "Vzz_axis": "along c (towards a neighbouring Zn)"}}}, "ground_state": {"method": "r²SCAN", "program": "dft", "energy_above_hull_meV_per_atom": 77, "magnetic_order": "none"}, "notes_on_the_results": {"notes": ["The parameters are for atoms at rest. Velocities are for the γ ray of 77.3 keV. The splitting has the sign of eQVzz, for the ground level's tabulated quadrupole moment Q of +547 mb (Stone, IAEA, INDC(NDS)-0833, 2021). A site's number counts its element's sites in the structure's order.", "At Au1 the isomer shift comes out as +3.07 mm/s.", "At Au2 the isomer shift comes out as +3.08 mm/s.", "At Au3 the isomer shift comes out as +5.47 mm/s.", "By Löwdin's projections in the DFT code, Au1's d orbitals hold 9.74 electrons, and dxy + dx²−y² − (dxz + dyz)/2 − dz² is +0.01, with z along the axis of Vzz; Au2's d orbitals hold 9.74 electrons, and dxy + dx²−y² − (dxz + dyz)/2 − dz² is +0.01, with z along the axis of Vzz; Au3's d orbitals hold 9.72 electrons, and dxy + dx²−y² − (dxz + dyz)/2 − dz² is 0.00, with z along the axis of Vzz. These counts move charge from anions to cations, so they compare only between sites with like neighbours, and to about 0.03 electron. A positive imbalance makes Vzz more positive, but uneven p orbitals, which aren't counted, often outweigh it.", "The isomer shift is against a source in Pt, from the density at the nucleus by a straight line that is fitted to the measured shifts of 12 sites. It misses those by nearly a fifth of their range, so the shift isn't given as a value."]}, "run_times": {"this_property": ["r²SCAN single point with electric field gradients (10 atoms, 1,960 k-points): 3.6 min on 4 vCPUs (Intel Xeon).", "r²SCAN single point with electric field gradients on a coarser k-mesh as a check (10 atoms, 968 k-points): 37 s on 4 vCPUs (Intel Xeon).", "r²SCAN single point (10 atoms, 432 k-points): 59 s on 4 vCPUs (Intel Xeon).", "Together these used 21 vCPU-minutes."]}}